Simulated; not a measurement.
{"formula": "Ni3Sn4", "space_group": "C2/m", "property": "the elastic constants, and the bulk, shear and Young's moduli", "method": {"name": "small strains, starting from the crystal as relaxed in MS2", "program": "VASP 6.6.1", "run_in": "MS2", "as_run": ["VASP strained the relaxed crystal, in MS2."], "in_general": "The cell is strained slightly along each independent direction, its atoms are relaxed, and the elastic constants are read from the stresses, in the ground state's own method and magnetic order. The moduli are Hill's means for a dense polycrystal at 0 K. They say how a perfect crystal gives at first, and nothing of when it yields or breaks. Our DFT code, VASP or ABINIT gives the forces and stresses, and our own scripts fit the constants to them. Outside our DFT code they also relax the atoms, and they correct VASP's stress for its cutoff."}, "notes": ["VASP strained the relaxed crystal, in MS2."], "values": {"bulk_modulus_in_GPa": null, "shear_modulus_in_GPa": null, "Young's_modulus_in_GPa": null}, "structure": {"cell": {"a": 12.155, "b": 4.07, "c": 5.234, "beta": 105.64}, "sites": [["Ni", "2a", 0, 0, 0], ["Ni", "4i", 0.2155, 0, 0.3369], ["Sn", "4i", 0.171, 0, 0.81], ["Sn", "4i", 0.4272, 0, 0.6888]], "relaxed_in": "MS2", "starting_structure": "a measured one from the Crystallography Open Database"}, "notes_on_the_results": {"notes": ["Stiffness: no result. A strained cell's calculation didn't finish."]}, "run_times": {"this_calculation": ["The learned potential PET-OMat, finite-difference Hessian to precondition DFT's relaxation, 8 runs (7 atoms): 9 s each on 4 vCPUs (AMD EPYC), summing to 72 s.", "VASP, MS2 relaxation in a fixed cell for the elastic constants, 5 runs (7 atoms, 3,757 k-points): from 1.8 h to 4.3 h (both of those: 3 steps) on 32 vCPUs, summing to 12 h.", "VASP, MS2 relaxation in a fixed cell for the elastic constants, unfinished (7 atoms, 3,757 k-points): 5.0 h on 32 vCPUs (AMD EPYC).", "Together these used 535 vCPU-hours."]}}